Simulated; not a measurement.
{"material": "Ru on BeTe(001)", "family": "semiconductors under one contact", "design": {"semiconductor": "BeTe", "face": "(001)", "contact": "Ru"}, "name": "Ru on BeTe(001)", "semiconductor": "BeTe", "semiconductor_face": "(001)", "contact": "Ru", "contact_structure": "hcp", "contact_space_group": "P6_3/mmc", "spin": "none, so any magnetic order is left out", "terminating_element": null, "segregated_element": null, "method": "Periodic cells of alternating semiconductor and contact, each with two interfaces and its own orientation of the contact, which takes the strain. The learned potential PET-MAD chose each cell's endings and arrangement. Our DFT code then relaxed all but the semiconductor's middle in r²SCAN (PAW, 480 eV). A barrier joins r²SCAN's Fermi level to the bulk's HSE06 band edges through the electrostatic potential in that middle, with spin–orbit coupling in the valence edge. It and the interface energy are means of the cell's two interfaces. The interface energy is against the bulk semiconductor and the strained contact, whose strain energy is the learned potential's, at the chemical potentials given, and against the pure element for any added atoms. A relaxation has settled once its forces are under 0.12 eV/Å and the next step promises under 0.03 eV, or once they are under 0.35 eV/Å and two steps have gained under 0.03 eV.", "check_against_measurements": {"summary": "The calculated electron barriers were compared with 84 published values, for cleanly laid metals and a few silicides on 16 semiconductors, and their difference between two semiconductors under one contact was 0.42 eV off (root mean square), or 0.38 eV without two partly finished cases. Diamond, SiC, GaN and ZnO were then set aside, as their barriers had been 0.6 to 1.2 eV off in separate checks of changing the contact, and on the other eleven it was 0.30 eV off, against 0.58 eV for predicting none, with barriers that were 0.16 eV too low on average, and nearly 0.4 eV on ZnS, ZnTe and CdTe. The difference between two contacts on one III–V crystal was worse than predicting none, and so was that between two nitrides or other such compounds on Si or Ge. On Ge, counting a later comparison, six of the seven contacts that were calculated under 0.35 eV measure 0.49 to 0.60. The ordered alloys, InAs, GaSb, AlSb, AlP, BP, BAs, BeTe, CdSe, the polar faces of CdS, compound contacts on any of these but Si and Ge, hole barriers, interface energies and the effect of changing the face are unchecked.", "properties": {"electron barrier": {"bar": "missed, with an error in a change of 0.42 eV, against a bar of 0.40 and 1.50 for predicting no change, once two partly finished cases are counted", "least_change_taken_as_resolved": "0.45 eV"}}, "failed": {"a barrier's change between two contacts on one III–V crystal": "an error in a change of 0.22 eV, against a bar of 0.40 and 0.17 for predicting no change", "a barrier's change between two nitrides or other such compounds on Si or Ge": "an error in a change of 0.36 eV, against a bar of 0.40 and 0.26 for predicting no change"}}, "notes": ["every interface is clean and at 0 K; the search lets the outer 3 to 4 Å of each crystal mix, which for a reactive metal can take up most or all of the contact, as that may be only 11 Å thick", "the search is short and can miss the lowest arrangement, and the barriers have no image lowering or band bending", "the k-mesh is shifted to leave out the zone's centre, so states at a band's very edge aren't sampled; a negative barrier means that the Fermi level lies in the band, and its size is rough", "VASP supplied the band edges' small steps from the k-mesh to the true extrema, and the spin–orbit shift"], "caution": "Some of these results are doubtful; see the notes after them.", "electron_barrier_eV": 2.04, "hole_barrier_eV": 0.37, "hse06_band_gap_eV": 2.41, "interface_energy_J_per_m2": 1.72, "values_are": "means over the cells", "cells_without_a_result": 0, "barrier_standard_error_eV": 0.16, "barrier_standard_error_is": "from the difference between a cell's two interfaces", "chemical_potentials_against_the_elements_eV": {"Be": -0.47, "Te": -0.47, "Ru": 0.0}, "cells": [{"contact_face": "(0001)", "contact_strains_percent": [2.6, -1.3], "area_angstrom2": 96.1, "formula": "Be47Ru104Te54", "electron_barrier_eV": 2.02, "hole_barrier_eV": 0.39, "interface_energy_J_per_m2": 1.74, "rough_electron_barriers_at_the_semiconductors_upper_and_lower_faces_from_the_field_in_its_middle_eV": [1.64, 2.39], "k_mesh": [4, 2, 1], "largest_force_eV_per_angstrom": 0.073, "relaxation_settled": true, "thickest_mixed_layer_angstrom": 0.3, "contact_atoms": 104, "contact_atoms_over_3.6_angstrom_from_the_semiconductors": 69, "structure_from_the_learned_potential": {"lattice_angstrom": [[-8.005, 0.0, 0.0], [-4.002, -12.007, 0.0], [2.02, -4.674, 39.66]], "species": ["Ru", "Ru", "Ru", "Ru", "Ru", "Ru", "Ru", "Ru", "Ru", "Ru", "Ru", "Ru", "Ru", "Ru", "Ru", "Be", "Be", "Ru", "Ru", "Ru", "Ru", "Ru", "Ru", "Ru", "Ru", "Ru", "Ru", "Ru", "Ru", "Ru", "Be", "Te", "Te", "Te", "Te", "Te", "Te", "Be", "Be", "Be", "Te", "Te", "Te", "Te", "Te", "Te", "Be", "Be", "Be", "Be", "Be", "Be", "Te", "Te", "Te", "Te", "Te", "Te", "Be", "Be", "Be", "Be", "Be", "Be", "Te", "Te", "Te", "Te", "Te", "Te", "Be", "Be", "Be", "Be", "Be", "Be", "Te", "Te", "Te", "Te", "Te", "Te", "Be", "Be", "Be", "Be", "Be", "Be", "Te", "Te", "Te", "Te", "Te", "Te", "Be", "Be", "Be", "Be", "Be", "Be", "Te", "Te", "Te", "Te", "Te", "Te", "Be", "Be", "Be", "Be", "Be", "Be", "Te", "Te", "Te", "Te", "Te", "Te", "Be", "Be", "Be", "Be", "Be", "Ru", "Te", "Te", "Te", "Te", "Te", "Te", "Ru", "Ru", "Ru", "Ru", "Ru", "Ru", "Ru", "Ru", "Ru", "Ru", "Ru", "Ru", "Ru", "Ru", "Ru", "Ru", "Ru", "Ru", "Ru", "Ru", "Ru", "Ru", "Ru", "Ru", "Ru", "Ru", "Ru", "Ru", "Ru", "Ru", "Ru", "Ru", "Ru", "Ru", "Ru", "Ru", "Ru", "Ru", "Ru", "Ru", "Ru", "Ru", "Ru", "Ru", "Ru", "Ru", "Ru", "Ru", "Ru", "Ru", "Ru", "Ru", "Ru", "Ru", "Ru", "Ru", "Ru", "Ru", "Ru", "Ru", "Ru", "Ru", "Ru", "Ru", "Ru", "Ru", "Ru", "Ru", "Ru", "Ru", "Ru", "Ru", "Ru", "Ru", "Ru"], "cartesian_positions_angstrom": [[-2.824, -2.782, -15.452], [-8.189, -7.476, -15.451], [-5.518, -2.717, -15.437], [-5.54, -7.539, -15.447], [-2.84, -7.535, -15.451], [-6.839, -9.925, -15.422], [-6.846, -5.135, -15.402], [-4.205, -5.137, -15.416], [-9.511, -9.961, -15.409], [-8.159, -2.742, -15.384], [-1.512, -0.325, -15.393], [-4.181, -9.936, -15.38], [-4.194, -0.296, -15.377], [-6.847, -0.335, -15.339], [-9.515, -5.127, -15.35], [-5.572, -4.177, -13.543], [-6.848, -6.77, -13.51], [-4.127, -1.916, -13.428], [-8.18, -9.052, -13.421], [-4.184, -6.776, -13.412], [-10.824, -9.083, -13.378], [-1.55, -1.91, -13.328], [-9.512, -6.737, -13.35], [-5.516, -9.086, -13.338], [-2.958, -4.334, -13.318], [-4.188, -11.502, -13.26], [-6.842, -11.518, -13.287], [-6.803, -1.919, -13.223], [-8.189, -4.357, -13.212], [-9.466, -11.538, -13.152], [-1.653, -0.276, -11.333], [-5.237, -1.43, -11.204], [-8.363, -2.658, -11.187], [-7.928, -6.129, -11.227], [-8.035, -10.27, -11.182], [-4.075, -9.888, -11.179], [-3.905, -5.64, -11.105], [-9.938, -5.962, -9.696], [-10.082, -9.99, -9.636], [-5.919, -5.94, -9.614], [-1.99, -0.082, -8.756], [-5.968, -8.068, -8.53], [-6.016, -3.88, -8.46], [-9.976, -7.973, -8.389], [-1.976, -3.957, -8.424], [-10.09, -11.981, -8.408], [-7.969, -12.021, -7.22], [-4.133, -12.024, -7.153], [-4.011, -4.004, -7.081], [-7.897, -7.991, -7.046], [-4.062, -7.989, -7.039], [-7.992, -4.005, -7.048], [-7.994, -6.004, -5.625], [-8.018, -1.983, -5.647], [-4.005, -5.994, -5.633], [-3.992, -1.978, -5.677], [-7.976, -10.036, -5.687], [-4.028, -10.023, -5.664], [-6.004, -10.006, -4.245], [-6.004, -6.004, -4.245], [-10.006, -10.006, -4.245], [-2.001, -6.004, -4.245], [-2.001, -2.001, -4.245], [-6.004, -2.001, -4.245], [-6.004, -8.005, -2.83], [-6.004, -4.002, -2.83], [-10.006, -8.005, -2.83], [-2.001, -4.002, -2.83], [-2.001, 0.0, -2.83], [-6.004, 0.0, -2.83], [-4.002, -12.007, -1.415], [-4.002, -8.005, -1.415], [-8.005, -12.007, -1.415], [-8.005, -8.005, -1.415], [-8.005, -4.002, -1.415], [-4.002, -4.002, -1.415], [-4.002, -10.006, 0.0], [-4.002, -6.004, 0.0], [-8.005, -10.006, 0.0], [-8.005, -6.004, 0.0], [-8.005, -2.001, 0.0], [-4.002, -2.001, 0.0], [-6.004, -2.001, 1.415], [-10.006, -10.006, 1.415], [-2.001, -2.001, 1.415], [-6.004, -10.006, 1.415], [-6.004, -6.004, 1.415], [-2.001, -6.004, 1.415], [-6.004, 0.0, 2.83], [-10.006, -8.005, 2.83], [-2.001, 0.0, 2.83], [-6.004, -8.005, 2.83], [-6.004, -4.002, 2.83], [-2.001, -4.002, 2.83], [-4.002, -4.002, 4.245], [-8.005, -12.007, 4.245], [-8.005, -4.002, 4.245], [-4.002, -12.007, 4.245], [-4.002, -8.005, 4.245], [-8.005, -8.005, 4.245], [-3.997, -2.007, 5.659], [-8.007, -10.003, 5.656], [-7.986, -2.005, 5.681], [-4.003, -10.008, 5.657], [-4.027, -6.002, 5.663], [-8.012, -6.004, 5.67], [-2.003, -1.984, 7.062], [-10.028, -6.031, 7.06], [-6.009, -9.888, 7.072], [-10.006, -10.026, 7.066], [-5.972, -2.042, 7.097], [-6.026, -6.057, 7.118], [-5.993, -11.946, 8.448], [-2.04, -4.021, 8.457], [-10.085, -8.041, 8.468], [-5.942, -0.021, 8.493], [-5.892, -7.985, 8.568], [-6.015, -4.02, 8.574], [-8.012, -7.966, 9.646], [-8.0, -0.076, 9.793], [-8.101, -3.994, 9.891], [-7.935, -11.955, 9.913], [-3.962, -4.046, 9.959], [-9.931, -8.035, 11.234], [-8.112, -6.02, 11.266], [-8.303, -2.0, 11.282], [-3.922, -1.966, 11.298], [-3.834, -6.144, 11.362], [-7.65, -9.849, 11.386], [-11.409, -10.372, 11.438], [-2.147, -1.782, 13.362], [-10.161, -6.606, 13.598], [-3.502, -4.215, 13.604], [-8.869, -8.938, 13.608], [-3.508, -8.922, 13.624], [-10.179, -11.377, 13.635], [-8.813, -4.2, 13.632], [-4.832, -11.328, 13.638], [-6.18, -8.986, 13.644], [-7.519, -11.369, 13.649], [-4.874, -6.563, 13.694], [-4.867, -1.763, 13.692], [-7.454, -1.776, 13.701], [-6.164, -4.157, 13.712], [-7.46, -6.543, 13.713], [-2.165, -0.245, 15.646], [-3.466, -2.588, 15.656], [-8.854, -2.593, 15.667], [-2.16, -4.977, 15.677], [-10.167, -9.794, 15.682], [-4.839, -9.791, 15.694], [-7.502, -0.175, 15.695], [-7.491, -9.805, 15.699], [-3.489, -7.378, 15.705], [-8.834, -7.402, 15.71], [-4.818, -4.987, 15.717], [-4.826, -0.194, 15.724], [-7.504, -4.991, 15.732], [-6.162, -7.431, 15.749], [-6.156, -2.608, 15.757], [-4.838, -11.395, 17.845], [-7.486, -11.395, 17.848], [-2.158, -1.789, 17.849], [-10.166, -11.384, 17.851], [-4.816, -1.791, 17.858], [-3.488, -4.177, 17.854], [-7.505, -1.781, 17.849], [-6.16, -4.199, 17.881], [-4.825, -6.584, 17.867], [-8.833, -4.178, 17.859], [-7.497, -6.589, 17.872], [-6.163, -8.998, 17.871], [-10.161, -6.578, 17.858], [-8.832, -8.995, 17.847], [-3.494, -8.984, 17.846], [-4.825, -9.803, 19.974], [-7.495, -9.806, 19.979], [-2.158, -0.203, 19.973], [-10.17, -9.802, 19.975], [-4.827, -0.204, 19.969], [-3.489, -2.607, 19.984], [-7.5, -0.199, 19.969], [-6.16, -2.603, 19.981], [-4.824, -5.0, 19.99], [-8.83, -2.6, 19.985], [-7.498, -5.003, 19.992], [-6.156, -7.41, 19.996], [-2.159, -4.999, 19.981], [-8.83, -7.409, 19.989], [-3.49, -7.403, 19.986], [-4.828, -11.375, 22.107], [-7.502, -11.378, 22.088], [-2.157, -1.784, 22.11], [-10.169, -11.39, 22.087], [-4.825, -1.801, 22.11], [-3.497, -4.199, 22.121], [-7.488, -1.79, 22.102], [-6.156, -4.187, 22.122], [-4.829, -6.575, 22.117], [-8.831, -4.192, 22.116], [-7.485, -6.594, 22.116], [-6.161, -9.0, 22.128], [-10.156, -6.577, 22.114], [-8.828, -9.014, 22.097], [-3.497, -8.991, 22.127]]}, "structure_relaxed_in_r2scan": {"lattice_angstrom": [[-8.005, 0.0, 0.0], [-4.002, -12.007, 0.0], [2.023, -4.663, 39.609]], "species": ["Ru", "Ru", "Ru", "Ru", "Ru", "Ru", "Ru", "Ru", "Ru", "Ru", "Ru", "Ru", "Ru", "Ru", "Ru", "Be", "Be", "Ru", "Ru", "Ru", "Ru", "Ru", "Ru", "Ru", "Ru", "Ru", "Ru", "Ru", "Ru", "Ru", "Be", "Te", "Te", "Te", "Te", "Te", "Te", "Be", "Be", "Be", "Te", "Te", "Te", "Te", "Te", "Te", "Be", "Be", "Be", "Be", "Be", "Be", "Te", "Te", "Te", "Te", "Te", "Te", "Be", "Be", "Be", "Be", "Be", "Be", "Te", "Te", "Te", "Te", "Te", "Te", "Be", "Be", "Be", "Be", "Be", "Be", "Te", "Te", "Te", "Te", "Te", "Te", "Be", "Be", "Be", "Be", "Be", "Be", "Te", "Te", "Te", "Te", "Te", "Te", "Be", "Be", "Be", "Be", "Be", "Be", "Te", "Te", "Te", "Te", "Te", "Te", "Be", "Be", "Be", "Be", "Be", "Be", "Te", "Te", "Te", "Te", "Te", "Te", "Be", "Be", "Be", "Be", "Be", "Ru", "Te", "Te", "Te", "Te", "Te", "Te", "Ru", "Ru", "Ru", "Ru", "Ru", "Ru", "Ru", "Ru", "Ru", "Ru", "Ru", "Ru", "Ru", "Ru", "Ru", "Ru", "Ru", "Ru", "Ru", "Ru", "Ru", "Ru", "Ru", "Ru", "Ru", "Ru", "Ru", "Ru", "Ru", "Ru", "Ru", "Ru", "Ru", "Ru", "Ru", "Ru", "Ru", "Ru", "Ru", "Ru", "Ru", "Ru", "Ru", "Ru", "Ru", "Ru", "Ru", "Ru", "Ru", "Ru", "Ru", "Ru", "Ru", "Ru", "Ru", "Ru", "Ru", "Ru", "Ru", "Ru", "Ru", "Ru", "Ru", "Ru", "Ru", "Ru", "Ru", "Ru", "Ru", "Ru", "Ru", "Ru", "Ru", "Ru", "Ru"], "cartesian_positions_angstrom": [[-2.826, -2.786, -15.427], [-8.182, -7.511, -15.435], [-5.512, -2.748, -15.435], [-5.53, -7.552, -15.447], [-2.826, -7.553, -15.438], [-6.835, -9.947, -15.401], [-6.839, -5.161, -15.384], [-4.198, -5.149, -15.435], [-9.509, -9.96, -15.405], [-8.169, -2.76, -15.384], [-1.505, -0.352, -15.383], [-4.169, -9.964, -15.386], [-4.184, -0.34, -15.388], [-6.848, -0.357, -15.355], [-9.513, -5.151, -15.346], [-5.576, -4.173, -13.548], [-6.867, -6.835, -13.523], [-4.144, -1.93, -13.411], [-8.172, -9.078, -13.41], [-4.185, -6.757, -13.433], [-10.852, -9.093, -13.366], [-1.556, -1.909, -13.322], [-9.537, -6.719, -13.337], [-5.498, -9.106, -13.348], [-2.98, -4.346, -13.327], [-4.187, -11.493, -13.268], [-6.854, -11.516, -13.297], [-6.806, -1.92, -13.243], [-8.22, -4.334, -13.213], [-9.466, -11.55, -13.214], [-1.648, -0.246, -11.32], [-5.244, -1.458, -11.192], [-8.406, -2.652, -11.168], [-7.92, -6.136, -11.231], [-8.066, -10.325, -11.185], [-4.119, -9.884, -11.15], [-3.849, -5.663, -11.104], [-9.912, -5.982, -9.704], [-10.136, -9.995, -9.619], [-5.894, -5.948, -9.667], [-2.003, -0.126, -8.72], [-5.964, -8.042, -8.523], [-6.011, -3.887, -8.491], [-9.965, -7.98, -8.394], [-1.964, -3.973, -8.425], [-10.111, -11.981, -8.388], [-7.992, -12.014, -7.186], [-4.133, -12.009, -7.111], [-4.014, -4.0, -7.085], [-7.898, -7.992, -7.042], [-4.052, -7.985, -7.038], [-7.981, -3.995, -7.05], [-7.991, -5.999, -5.635], [-8.018, -1.986, -5.647], [-4.002, -5.99, -5.642], [-3.995, -1.983, -5.682], [-7.976, -10.027, -5.682], [-4.03, -10.009, -5.658], [-6.004, -10.006, -4.245], [-6.004, -6.004, -4.245], [-10.006, -10.006, -4.245], [-2.001, -6.004, -4.245], [-2.001, -2.001, -4.245], [-6.004, -2.001, -4.245], [-6.004, -8.005, -2.83], [-6.004, -4.002, -2.83], [-10.006, -8.005, -2.83], [-2.001, -4.002, -2.83], [-2.001, 0.0, -2.83], [-6.004, 0.0, -2.83], [-4.002, -12.007, -1.415], [-4.002, -8.005, -1.415], [-8.005, -12.007, -1.415], [-8.005, -8.005, -1.415], [-8.005, -4.002, -1.415], [-4.002, -4.002, -1.415], [-4.002, -10.006, 0.0], [-4.002, -6.004, 0.0], [-8.005, -10.006, 0.0], [-8.005, -6.004, 0.0], [-8.005, -2.001, 0.0], [-4.002, -2.001, 0.0], [-6.004, -2.001, 1.415], [-10.006, -10.006, 1.415], [-2.001, -2.001, 1.415], [-6.004, -10.006, 1.415], [-6.004, -6.004, 1.415], [-2.001, -6.004, 1.415], [-6.004, 0.0, 2.83], [-10.006, -8.005, 2.83], [-2.001, 0.0, 2.83], [-6.004, -8.005, 2.83], [-6.004, -4.002, 2.83], [-2.001, -4.002, 2.83], [-4.002, -4.002, 4.245], [-8.005, -12.007, 4.245], [-8.005, -4.002, 4.245], [-4.002, -12.007, 4.245], [-4.002, -8.005, 4.245], [-8.005, -8.005, 4.245], [-3.993, -2.004, 5.664], [-8.009, -9.998, 5.66], [-7.984, -2.001, 5.689], [-4.012, -10.001, 5.665], [-4.033, -5.999, 5.67], [-8.017, -5.997, 5.671], [-2.0, -1.973, 7.069], [-10.028, -6.026, 7.064], [-6.022, -9.883, 7.081], [-10.006, -10.009, 7.066], [-5.965, -2.033, 7.1], [-6.037, -6.042, 7.115], [-5.978, -11.93, 8.463], [-2.044, -4.009, 8.463], [-10.143, -8.023, 8.47], [-5.925, -0.006, 8.492], [-5.95, -7.96, 8.581], [-6.009, -4.01, 8.584], [-8.078, -7.968, 9.633], [-7.971, -0.047, 9.794], [-8.102, -3.957, 9.879], [-7.921, -11.931, 9.922], [-3.955, -4.037, 9.974], [-9.907, -8.001, 11.236], [-8.195, -5.939, 11.332], [-8.288, -1.967, 11.262], [-3.9, -1.953, 11.295], [-3.846, -6.156, 11.358], [-7.613, -9.815, 11.386], [-11.379, -10.352, 11.452], [-2.14, -1.79, 13.39], [-10.155, -6.617, 13.617], [-3.511, -4.236, 13.61], [-8.856, -8.952, 13.615], [-3.485, -8.944, 13.665], [-10.186, -11.367, 13.647], [-8.804, -4.236, 13.632], [-4.814, -11.356, 13.644], [-6.183, -9.007, 13.637], [-7.52, -11.368, 13.633], [-4.853, -6.568, 13.7], [-4.856, -1.793, 13.681], [-7.45, -1.811, 13.687], [-6.159, -4.17, 13.693], [-7.449, -6.568, 13.712], [-2.159, -0.237, 15.642], [-3.471, -2.608, 15.662], [-8.836, -2.606, 15.671], [-2.158, -4.981, 15.699], [-10.153, -9.8, 15.681], [-4.829, -9.815, 15.688], [-7.498, -0.194, 15.692], [-7.486, -9.832, 15.701], [-3.481, -7.39, 15.711], [-8.823, -7.412, 15.71], [-4.816, -5.004, 15.71], [-4.823, -0.209, 15.712], [-7.49, -5.01, 15.713], [-6.152, -7.445, 15.731], [-6.146, -2.626, 15.736], [-4.833, -11.407, 17.82], [-7.488, -11.402, 17.805], [-2.153, -1.798, 17.791], [-10.168, -11.394, 17.806], [-4.818, -1.796, 17.808], [-3.485, -4.186, 17.83], [-7.499, -1.793, 17.802], [-6.158, -4.193, 17.831], [-4.829, -6.6, 17.834], [-8.827, -4.184, 17.822], [-7.487, -6.6, 17.841], [-6.162, -8.999, 17.825], [-10.156, -6.59, 17.816], [-8.825, -8.998, 17.804], [-3.492, -8.997, 17.822], [-4.824, -9.831, 19.955], [-7.492, -9.829, 19.97], [-2.157, -0.232, 19.944], [-10.163, -9.829, 19.963], [-4.822, -0.232, 19.936], [-3.49, -2.627, 19.964], [-7.496, -0.223, 19.947], [-6.153, -2.628, 19.961], [-4.82, -5.028, 19.968], [-8.828, -2.625, 19.982], [-7.491, -5.031, 19.97], [-6.159, -7.438, 19.978], [-2.153, -5.025, 19.959], [-8.829, -7.43, 19.98], [-3.487, -7.427, 19.967], [-4.824, -11.393, 22.091], [-7.498, -11.386, 22.084], [-2.151, -1.791, 22.082], [-10.161, -11.401, 22.061], [-4.814, -1.804, 22.105], [-3.497, -4.205, 22.113], [-7.488, -1.797, 22.09], [-6.155, -4.195, 22.104], [-4.828, -6.587, 22.093], [-8.82, -4.201, 22.11], [-7.482, -6.588, 22.12], [-6.161, -9.009, 22.109], [-10.15, -6.59, 22.092], [-8.818, -9.005, 22.083], [-3.496, -9.001, 22.089]]}}, {"contact_face": "(10-10)", "contact_strains_percent": [4.7, -0.4], "area_angstrom2": 48.1, "formula": "Be24Ru46Te27", "electron_barrier_eV": 2.15, "hole_barrier_eV": 0.26, "interface_energy_J_per_m2": 1.68, "rough_electron_barriers_at_the_semiconductors_upper_and_lower_faces_from_the_field_in_its_middle_eV": [1.94, 2.35], "k_mesh": [6, 4, 1], "largest_force_eV_per_angstrom": 0.042, "relaxation_settled": true, "thickest_mixed_layer_angstrom": 0.6, "contact_atoms": 46, "contact_atoms_over_3.6_angstrom_from_the_semiconductors": 26, "structure_from_the_learned_potential": {"lattice_angstrom": [[4.002, 4.002, 0.0], [-8.005, 4.002, 0.0], [1.766, 1.795, 37.927]], "species": ["Ru", "Ru", "Ru", "Ru", "Ru", "Ru", "Ru", "Ru", "Ru", "Ru", "Ru", "Ru", "Be", "Be", "Ru", "Ru", "Te", "Te", "Te", "Be", "Be", "Te", "Te", "Te", "Be", "Be", "Be", "Te", "Te", "Te", "Be", "Be", "Be", "Te", "Te", "Te", "Be", "Be", "Be", "Te", "Te", "Te", "Be", "Be", "Be", "Te", "Te", "Te", "Be", "Be", "Be", "Te", "Te", "Te", "Be", "Be", "Be", "Te", "Te", "Te", "Te", "Be", "Te", "Te", "Be", "Ru", "Ru", "Ru", "Ru", "Ru", "Ru", "Ru", "Ru", "Ru", "Ru", "Ru", "Ru", "Ru", "Ru", "Ru", "Ru", "Ru", "Ru", "Ru", "Ru", "Ru", "Ru", "Ru", "Ru", "Ru", "Ru", "Ru", "Ru", "Ru", "Ru", "Ru", "Ru"], "cartesian_positions_angstrom": [[-3.562, 3.527, -15.852], [-0.627, 0.479, -15.852], [1.413, 2.544, -15.834], [-1.605, 5.458, -15.83], [-6.095, 4.003, -15.276], [-4.092, 6.003, -15.218], [-1.141, 2.995, -15.055], [0.952, 5.014, -15.056], [0.437, 1.451, -13.648], [-4.616, 2.55, -13.636], [-2.686, 4.564, -13.571], [2.505, 3.423, -13.577], [-2.981, 7.114, -13.316], [-5.211, 4.915, -13.318], [-0.089, 4.013, -12.858], [-2.096, 1.977, -12.767], [-4.134, 6.041, -11.485], [0.083, 2.067, -11.156], [-0.21, 5.962, -11.146], [-2.047, 2.03, -9.862], [-5.883, 5.961, -9.645], [-2.025, 4.041, -8.56], [2.011, 4.034, -8.461], [-5.992, 3.923, -8.502], [-0.078, 3.99, -7.096], [-3.995, 3.994, -7.11], [-7.939, 4.025, -7.06], [-3.998, 6.001, -5.662], [0.002, 2.012, -5.648], [-0.005, 5.996, -5.662], [-2.001, 2.001, -4.245], [-2.001, 6.004, -4.245], [2.001, 2.001, -4.245], [-2.001, 4.002, -2.83], [-6.004, 4.002, -2.83], [2.001, 4.002, -2.83], [0.0, 0.0, -1.415], [0.0, 4.002, -1.415], [-4.002, 4.002, -1.415], [0.0, 2.001, 0.0], [0.0, 6.004, 0.0], [-4.002, 6.004, 0.0], [-2.001, 6.004, 1.415], [2.001, 2.001, 1.415], [-2.001, 2.001, 1.415], [-6.004, 4.002, 2.83], [2.001, 4.002, 2.83], [-2.001, 4.002, 2.83], [0.0, 4.002, 4.245], [-4.002, 4.002, 4.245], [0.0, 0.0, 4.245], [-0.04, 5.961, 5.673], [-3.972, 6.024, 5.629], [-0.011, 2.017, 5.698], [-5.949, 6.071, 7.07], [-2.063, 1.885, 7.124], [-2.029, 6.037, 7.142], [2.175, 3.96, 8.506], [-2.632, 3.996, 8.546], [-5.62, 4.059, 8.565], [-0.419, 2.078, 10.913], [-2.337, 3.718, 11.093], [0.091, 5.444, 11.087], [-3.71, 6.557, 11.176], [-5.343, 4.701, 11.646], [-1.901, 5.323, 12.761], [3.2, 4.306, 12.832], [-3.862, 3.343, 12.841], [1.226, 2.226, 12.881], [-1.324, 2.826, 13.507], [0.676, 4.78, 13.558], [-6.332, 3.79, 13.62], [-4.343, 5.808, 13.645], [0.156, 1.294, 15.09], [-2.812, 4.306, 15.115], [-0.84, 6.269, 15.138], [2.165, 3.317, 15.136], [-2.322, 1.817, 15.82], [-0.341, 3.776, 15.831], [-5.352, 4.774, 15.859], [-3.335, 6.795, 15.884], [1.156, 2.288, 17.434], [-1.818, 5.293, 17.433], [3.177, 4.316, 17.435], [-3.835, 3.287, 17.422], [-4.329, 5.8, 18.168], [0.685, 4.792, 18.176], [-6.336, 3.794, 18.17], [-1.345, 2.802, 18.188], [2.175, 3.288, 19.745], [-0.816, 6.286, 19.716], [0.16, 1.309, 19.718], [-2.838, 4.301, 19.753], [-3.301, 6.835, 20.468], [-2.331, 1.793, 20.5], [-5.358, 4.761, 20.468], [-0.328, 3.798, 20.488]]}, "structure_relaxed_in_r2scan": {"lattice_angstrom": [[4.002, 4.002, 0.0], [-8.005, 4.002, 0.0], [1.779, 1.83, 37.962]], "species": ["Ru", "Ru", "Ru", "Ru", "Ru", "Ru", "Ru", "Ru", "Ru", "Ru", "Ru", "Ru", "Be", "Be", "Ru", "Ru", "Te", "Te", "Te", "Be", "Be", "Te", "Te", "Te", "Be", "Be", "Be", "Te", "Te", "Te", "Be", "Be", "Be", "Te", "Te", "Te", "Be", "Be", "Be", "Te", "Te", "Te", "Be", "Be", "Be", "Te", "Te", "Te", "Be", "Be", "Be", "Te", "Te", "Te", "Be", "Be", "Be", "Te", "Te", "Te", "Te", "Be", "Te", "Te", "Be", "Ru", "Ru", "Ru", "Ru", "Ru", "Ru", "Ru", "Ru", "Ru", "Ru", "Ru", "Ru", "Ru", "Ru", "Ru", "Ru", "Ru", "Ru", "Ru", "Ru", "Ru", "Ru", "Ru", "Ru", "Ru", "Ru", "Ru", "Ru", "Ru", "Ru", "Ru", "Ru"], "cartesian_positions_angstrom": [[-3.585, 3.473, -15.868], [-0.64, 0.476, -15.873], [1.393, 2.518, -15.863], [-1.603, 5.457, -15.857], [-6.105, 3.989, -15.271], [-4.106, 5.977, -15.267], [-1.137, 3.001, -15.084], [0.925, 4.969, -15.078], [0.387, 1.454, -13.672], [-4.605, 2.505, -13.652], [-2.653, 4.508, -13.638], [2.457, 3.432, -13.645], [-3.019, 7.048, -13.373], [-5.199, 4.936, -13.36], [-0.103, 3.987, -12.847], [-2.11, 1.968, -12.785], [-4.19, 6.065, -11.481], [0.076, 2.023, -11.159], [-0.233, 5.952, -11.13], [-2.07, 2.016, -9.826], [-5.881, 5.979, -9.62], [-2.017, 4.032, -8.551], [2.006, 4.037, -8.437], [-5.988, 3.939, -8.484], [-0.076, 3.992, -7.074], [-3.995, 3.997, -7.09], [-7.935, 4.03, -7.041], [-3.994, 6.004, -5.66], [-0.0, 2.014, -5.641], [-0.005, 6.0, -5.659], [-2.001, 2.001, -4.245], [-2.001, 6.004, -4.245], [2.001, 2.001, -4.245], [-2.001, 4.002, -2.83], [-6.004, 4.002, -2.83], [2.001, 4.002, -2.83], [0.0, 0.0, -1.415], [0.0, 4.002, -1.415], [-4.002, 4.002, -1.415], [0.0, 2.001, 0.0], [0.0, 6.004, 0.0], [-4.002, 6.004, 0.0], [-2.001, 6.004, 1.415], [2.001, 2.001, 1.415], [-2.001, 2.001, 1.415], [-6.004, 4.002, 2.83], [2.001, 4.002, 2.83], [-2.001, 4.002, 2.83], [0.0, 4.002, 4.245], [-4.002, 4.002, 4.245], [0.0, 0.0, 4.245], [-0.037, 5.96, 5.665], [-3.974, 6.023, 5.62], [-0.007, 2.019, 5.697], [-5.942, 6.06, 7.052], [-2.059, 1.889, 7.1], [-2.03, 6.035, 7.113], [2.177, 3.961, 8.466], [-2.614, 3.995, 8.524], [-5.593, 4.041, 8.531], [-0.423, 2.063, 10.931], [-2.321, 3.753, 11.1], [0.098, 5.456, 11.111], [-3.712, 6.542, 11.205], [-5.329, 4.758, 11.723], [-1.879, 5.333, 12.801], [3.204, 4.322, 12.863], [-3.859, 3.354, 12.872], [1.212, 2.245, 12.907], [-1.321, 2.825, 13.537], [0.674, 4.802, 13.581], [-6.326, 3.823, 13.635], [-4.316, 5.843, 13.668], [0.173, 1.327, 15.128], [-2.808, 4.322, 15.116], [-0.827, 6.295, 15.152], [2.162, 3.319, 15.131], [-2.324, 1.825, 15.828], [-0.343, 3.802, 15.842], [-5.34, 4.79, 15.876], [-3.34, 6.81, 15.899], [1.17, 2.316, 17.446], [-1.834, 5.299, 17.452], [3.163, 4.317, 17.456], [-3.82, 3.312, 17.442], [-4.334, 5.812, 18.18], [0.673, 4.814, 18.183], [-6.336, 3.806, 18.175], [-1.332, 2.807, 18.19], [2.168, 3.314, 19.752], [-0.821, 6.305, 19.736], [0.166, 1.321, 19.736], [-2.828, 4.302, 19.755], [-3.324, 6.817, 20.474], [-2.33, 1.808, 20.502], [-5.332, 4.807, 20.478], [-0.33, 3.813, 20.497]]}}, {"contact_face": "(0001)", "contact_strains_percent": [4.7, 0.7], "area_angstrom2": 80.1, "formula": "Be39Ru96Te45", "electron_barrier_eV": 1.97, "hole_barrier_eV": 0.44, "interface_energy_J_per_m2": 1.72, "rough_electron_barriers_at_the_semiconductors_upper_and_lower_faces_from_the_field_in_its_middle_eV": [1.75, 2.18], "k_mesh": [6, 2, 1], "largest_force_eV_per_angstrom": 0.069, "relaxation_settled": true, "thickest_mixed_layer_angstrom": 0.0, "contact_atoms": 96, "contact_atoms_over_3.6_angstrom_from_the_semiconductors": 72, "structure_from_the_learned_potential": {"lattice_angstrom": [[4.002, 4.002, 0.0], [-12.007, 8.005, 0.0], [-1.829, 3.72, 41.873]], "species": ["Ru", "Ru", "Ru", "Ru", "Ru", "Ru", "Ru", "Ru", "Ru", "Ru", "Ru", "Ru", "Ru", "Ru", "Ru", "Ru", "Ru", "Ru", "Ru", "Ru", "Ru", "Ru", "Ru", "Ru", "Te", "Te", "Te", "Te", "Te", "Be", "Be", "Be", "Be", "Te", "Te", "Te", "Te", "Te", "Be", "Be", "Be", "Be", "Be", "Te", "Te", "Te", "Te", "Te", "Be", "Be", "Be", "Be", "Be", "Te", "Te", "Te", "Te", "Te", "Be", "Be", "Be", "Be", "Be", "Te", "Te", "Te", "Te", "Te", "Be", "Be", "Be", "Be", "Be", "Te", "Te", "Te", "Te", "Te", "Be", "Be", "Be", "Be", "Be", "Te", "Te", "Te", "Te", "Te", "Be", "Be", "Be", "Be", "Be", "Te", "Te", "Te", "Te", "Te", "Be", "Be", "Be", "Be", "Te", "Te", "Te", "Te", "Te", "Be", "Ru", "Ru", "Ru", "Ru", "Ru", "Ru", "Ru", "Ru", "Ru", "Ru", "Ru", "Ru", "Ru", "Ru", "Ru", "Ru", "Ru", "Ru", "Ru", "Ru", "Ru", "Ru", "Ru", "Ru", "Ru", "Ru", "Ru", "Ru", "Ru", "Ru", "Ru", "Ru", "Ru", "Ru", "Ru", "Ru", "Ru", "Ru", "Ru", "Ru", "Ru", "Ru", "Ru", "Ru", "Ru", "Ru", "Ru", "Ru", "Ru", "Ru", "Ru", "Ru", "Ru", "Ru", "Ru", "Ru", "Ru", "Ru", "Ru", "Ru", "Ru", "Ru", "Ru", "Ru", "Ru", "Ru", "Ru", "Ru", "Ru", "Ru", "Ru", "Ru"], "cartesian_positions_angstrom": [[2.093, 2.601, -15.754], [-9.315, 7.906, -15.716], [-6.621, 7.26, -15.671], [-3.312, 3.896, -15.658], [-0.645, 3.248, -15.679], [0.045, 0.572, -15.68], [-7.272, 9.94, -15.667], [-1.256, 5.944, -15.636], [-3.94, 6.606, -15.616], [-4.601, 9.229, -15.621], [1.395, 5.251, -15.637], [-6.006, 4.556, -15.59], [0.605, 2.199, -13.71], [-8.898, 9.426, -13.69], [-8.155, 6.827, -13.661], [-2.799, 5.398, -13.642], [-5.507, 6.141, -13.619], [-6.192, 8.781, -13.616], [-0.155, 4.774, -13.616], [2.501, 4.109, -13.624], [-4.778, 3.443, -13.582], [-10.819, 7.515, -13.612], [-2.111, 2.788, -13.587], [-3.53, 8.148, -13.386], [-7.486, 9.936, -11.576], [-0.631, 1.59, -11.569], [-3.922, 6.256, -11.415], [-0.158, 6.096, -11.309], [-7.839, 5.863, -11.267], [-5.895, 6.027, -9.869], [-2.037, 6.046, -9.804], [-2.222, 1.996, -9.734], [-5.82, 9.968, -9.738], [-9.986, 8.056, -8.623], [1.957, 3.935, -8.567], [-2.011, 4.04, -8.466], [-5.968, 4.039, -8.439], [-5.985, 7.96, -8.431], [-8.006, 12.002, -7.196], [-8.104, 8.004, -7.1], [0.073, 3.994, -7.08], [-3.992, 8.024, -7.023], [-3.975, 4.001, -7.014], [0.001, 1.98, -5.679], [-8.005, 6.017, -5.645], [-8.009, 10.014, -5.686], [-0.001, 5.996, -5.644], [-3.993, 6.012, -5.638], [-6.004, 10.006, -4.245], [-2.001, 6.004, -4.245], [-6.004, 6.004, -4.245], [2.001, 2.001, -4.245], [-2.001, 2.001, -4.245], [-10.006, 8.005, -2.83], [-2.001, 8.005, -2.83], [-6.004, 8.005, -2.83], [2.001, 4.002, -2.83], [-2.001, 4.002, -2.83], [-4.002, 8.005, -1.415], [0.0, 4.002, -1.415], [-4.002, 4.002, -1.415], [-8.005, 8.005, -1.415], [4.002, 4.002, -1.415], [-8.005, 6.004, 0.0], [0.0, 6.004, 0.0], [-4.002, 6.004, 0.0], [-8.005, 10.006, 0.0], [0.0, 2.001, 0.0], [-2.001, 6.004, 1.415], [2.001, 2.001, 1.415], [-2.001, 2.001, 1.415], [-6.004, 6.004, 1.415], [-6.004, 10.006, 1.415], [-2.001, 8.005, 2.83], [2.001, 4.002, 2.83], [-2.001, 4.002, 2.83], [-6.004, 8.005, 2.83], [-10.006, 8.005, 2.83], [0.0, 4.002, 4.245], [-8.005, 8.005, 4.245], [4.002, 4.002, 4.245], [-4.002, 4.002, 4.245], [-4.002, 8.005, 4.245], [-0.016, 6.0, 5.682], [-8.015, 10.021, 5.639], [-0.006, 1.999, 5.655], [-3.986, 5.998, 5.693], [-7.992, 5.995, 5.638], [-5.999, 10.032, 6.996], [1.99, 2.044, 7.045], [-6.005, 5.911, 7.082], [-2.009, 2.049, 7.084], [-1.987, 5.963, 7.19], [-6.078, 8.015, 8.365], [-9.972, 8.029, 8.437], [-2.1, 3.944, 8.561], [-5.968, 4.012, 8.631], [2.018, 4.008, 8.522], [-4.096, 8.142, 9.652], [-0.067, 3.784, 9.759], [-11.943, 7.957, 9.837], [-7.967, 8.078, 9.851], [-8.125, 6.079, 11.198], [0.148, 1.859, 11.322], [-7.709, 10.013, 11.377], [-4.209, 6.428, 11.433], [-0.697, 5.489, 11.601], [-6.003, 4.633, 11.784], [-2.37, 6.928, 13.292], [-5.8, 10.283, 13.381], [-10.474, 9.028, 13.571], [0.866, 3.672, 13.596], [-4.451, 4.934, 13.603], [-5.166, 7.625, 13.597], [-1.137, 1.636, 13.624], [-7.779, 8.313, 13.595], [-1.828, 4.223, 13.634], [-7.131, 5.672, 13.61], [-8.538, 11.008, 13.641], [0.372, 6.396, 13.712], [-9.353, 7.804, 15.569], [-6.02, 4.452, 15.602], [-7.315, 9.862, 15.598], [-3.959, 6.545, 15.612], [-4.703, 9.198, 15.601], [-0.661, 3.184, 15.646], [-1.349, 5.854, 15.639], [1.964, 2.496, 15.633], [0.038, 0.534, 15.631], [1.344, 5.145, 15.679], [-6.665, 7.188, 15.646], [-3.332, 3.911, 15.741], [-4.494, 5.009, 17.768], [-1.758, 4.324, 17.785], [-2.461, 6.968, 17.76], [0.198, 6.292, 17.77], [-1.108, 1.635, 17.773], [-10.44, 8.954, 17.77], [-7.807, 8.305, 17.745], [0.874, 3.615, 17.792], [-8.459, 10.969, 17.747], [-5.8, 10.307, 17.752], [-7.144, 5.619, 17.745], [-5.106, 7.654, 17.753], [-3.34, 3.853, 19.853], [-0.664, 3.174, 19.875], [-1.329, 5.862, 19.878], [1.342, 5.18, 19.868], [0.01, 0.498, 19.86], [-9.329, 7.838, 19.868], [-6.668, 7.179, 19.851], [2.018, 2.505, 19.869], [-7.334, 9.845, 19.862], [-4.669, 9.187, 19.865], [-6.017, 4.514, 19.867], [-3.998, 6.528, 19.873], [-4.465, 4.972, 21.966], [-1.788, 4.306, 21.963], [-2.457, 6.98, 21.984], [0.222, 6.309, 21.973], [-1.108, 1.625, 21.967], [-10.454, 8.961, 21.976], [-7.79, 8.306, 21.98], [0.886, 3.626, 21.972], [-8.447, 10.969, 21.99], [-5.794, 10.299, 21.989], [-7.129, 5.642, 21.985], [-5.13, 7.645, 21.981], [-3.323, 3.876, 24.052], [-0.673, 3.171, 24.056], [-1.333, 5.846, 24.068], [1.37, 5.171, 24.054], [0.029, 0.522, 24.084], [-9.33, 7.839, 24.096], [-6.681, 7.191, 24.085], [2.008, 2.487, 24.075], [-7.327, 9.831, 24.108], [-4.657, 9.187, 24.104], [-5.99, 4.525, 24.087], [-4.016, 6.509, 24.072]]}, "structure_relaxed_in_r2scan": {"lattice_angstrom": [[4.002, 4.002, 0.0], [-12.007, 8.005, 0.0], [-1.827, 3.719, 41.819]], "species": ["Ru", "Ru", "Ru", "Ru", "Ru", "Ru", "Ru", "Ru", "Ru", "Ru", "Ru", "Ru", "Ru", "Ru", "Ru", "Ru", "Ru", "Ru", "Ru", "Ru", "Ru", "Ru", "Ru", "Ru", "Te", "Te", "Te", "Te", "Te", "Be", "Be", "Be", "Be", "Te", "Te", "Te", "Te", "Te", "Be", "Be", "Be", "Be", "Be", "Te", "Te", "Te", "Te", "Te", "Be", "Be", "Be", "Be", "Be", "Te", "Te", "Te", "Te", "Te", "Be", "Be", "Be", "Be", "Be", "Te", "Te", "Te", "Te", "Te", "Be", "Be", "Be", "Be", "Be", "Te", "Te", "Te", "Te", "Te", "Be", "Be", "Be", "Be", "Be", "Te", "Te", "Te", "Te", "Te", "Be", "Be", "Be", "Be", "Be", "Te", "Te", "Te", "Te", "Te", "Be", "Be", "Be", "Be", "Te", "Te", "Te", "Te", "Te", "Be", "Ru", "Ru", "Ru", "Ru", "Ru", "Ru", "Ru", "Ru", "Ru", "Ru", "Ru", "Ru", "Ru", "Ru", "Ru", "Ru", "Ru", "Ru", "Ru", "Ru", "Ru", "Ru", "Ru", "Ru", "Ru", "Ru", "Ru", "Ru", "Ru", "Ru", "Ru", "Ru", "Ru", "Ru", "Ru", "Ru", "Ru", "Ru", "Ru", "Ru", "Ru", "Ru", "Ru", "Ru", "Ru", "Ru", "Ru", "Ru", "Ru", "Ru", "Ru", "Ru", "Ru", "Ru", "Ru", "Ru", "Ru", "Ru", "Ru", "Ru", "Ru", "Ru", "Ru", "Ru", "Ru", "Ru", "Ru", "Ru", "Ru", "Ru", "Ru", "Ru"], "cartesian_positions_angstrom": [[2.07, 2.611, -15.705], [-9.313, 7.914, -15.675], [-6.608, 7.244, -15.664], [-3.292, 3.896, -15.649], [-0.631, 3.244, -15.67], [0.044, 0.565, -15.691], [-7.29, 9.91, -15.673], [-1.288, 5.921, -15.636], [-3.968, 6.58, -15.635], [-4.621, 9.218, -15.612], [1.385, 5.251, -15.634], [-5.994, 4.567, -15.58], [0.554, 2.131, -13.714], [-8.86, 9.476, -13.682], [-8.174, 6.815, -13.658], [-2.832, 5.42, -13.641], [-5.514, 6.13, -13.609], [-6.229, 8.784, -13.622], [-0.194, 4.791, -13.609], [2.541, 4.177, -13.63], [-4.804, 3.422, -13.6], [-10.859, 7.425, -13.633], [-2.1, 2.784, -13.59], [-3.538, 8.153, -13.357], [-7.473, 9.891, -11.538], [-0.615, 1.615, -11.532], [-3.919, 6.265, -11.404], [-0.162, 6.093, -11.29], [-7.858, 5.867, -11.248], [-5.916, 6.033, -9.857], [-2.033, 6.042, -9.786], [-2.248, 1.997, -9.72], [-5.799, 9.965, -9.702], [-9.988, 8.047, -8.592], [1.95, 3.938, -8.552], [-2.014, 4.035, -8.459], [-5.961, 4.04, -8.446], [-5.992, 7.962, -8.414], [-8.017, 12.004, -7.174], [-8.104, 8.002, -7.076], [0.069, 3.997, -7.065], [-3.99, 8.021, -7.021], [-3.974, 4.003, -7.008], [0.002, 1.984, -5.674], [-8.005, 6.014, -5.642], [-8.012, 10.015, -5.679], [-0.004, 5.998, -5.642], [-3.992, 6.013, -5.638], [-6.004, 10.006, -4.245], [-2.001, 6.004, -4.245], [-6.004, 6.004, -4.245], [2.001, 2.001, -4.245], [-2.001, 2.001, -4.245], [-10.006, 8.005, -2.83], [-2.001, 8.005, -2.83], [-6.004, 8.005, -2.83], [2.001, 4.002, -2.83], [-2.001, 4.002, -2.83], [-4.002, 8.005, -1.415], [0.0, 4.002, -1.415], [-4.002, 4.002, -1.415], [-8.005, 8.005, -1.415], [4.002, 4.002, -1.415], [-8.005, 6.004, 0.0], [0.0, 6.004, 0.0], [-4.002, 6.004, 0.0], [-8.005, 10.006, 0.0], [0.0, 2.001, 0.0], [-2.001, 6.004, 1.415], [2.001, 2.001, 1.415], [-2.001, 2.001, 1.415], [-6.004, 6.004, 1.415], [-6.004, 10.006, 1.415], [-2.001, 8.005, 2.83], [2.001, 4.002, 2.83], [-2.001, 4.002, 2.83], [-6.004, 8.005, 2.83], [-10.006, 8.005, 2.83], [0.0, 4.002, 4.245], [-8.005, 8.005, 4.245], [4.002, 4.002, 4.245], [-4.002, 4.002, 4.245], [-4.002, 8.005, 4.245], [-0.015, 6.004, 5.678], [-8.009, 10.027, 5.643], [-0.0, 2.001, 5.655], [-3.986, 5.998, 5.694], [-7.994, 5.997, 5.643], [-5.998, 10.043, 7.004], [2.001, 2.054, 7.041], [-6.007, 5.92, 7.075], [-2.004, 2.053, 7.061], [-1.986, 5.959, 7.174], [-6.081, 8.02, 8.367], [-9.963, 8.052, 8.447], [-2.094, 3.939, 8.54], [-5.978, 4.023, 8.633], [2.025, 4.025, 8.518], [-4.106, 8.168, 9.637], [-0.059, 3.792, 9.737], [-11.932, 7.993, 9.828], [-7.963, 8.084, 9.863], [-8.137, 6.079, 11.196], [0.166, 1.903, 11.342], [-7.704, 10.053, 11.351], [-4.235, 6.454, 11.452], [-0.755, 5.537, 11.559], [-5.972, 4.567, 11.823], [-2.383, 6.903, 13.314], [-5.796, 10.256, 13.346], [-10.478, 8.988, 13.603], [0.889, 3.614, 13.616], [-4.446, 4.934, 13.615], [-5.144, 7.608, 13.616], [-1.113, 1.625, 13.63], [-7.757, 8.295, 13.592], [-1.8, 4.241, 13.632], [-7.134, 5.661, 13.602], [-8.5, 10.964, 13.654], [0.345, 6.34, 13.687], [-9.331, 7.808, 15.576], [-6.013, 4.456, 15.607], [-7.331, 9.831, 15.619], [-3.98, 6.518, 15.632], [-4.688, 9.173, 15.601], [-0.663, 3.171, 15.644], [-1.33, 5.839, 15.658], [1.986, 2.494, 15.647], [0.018, 0.501, 15.634], [1.35, 5.153, 15.666], [-6.658, 7.198, 15.637], [-3.328, 3.872, 15.692], [-4.48, 4.972, 17.752], [-1.768, 4.293, 17.749], [-2.456, 6.966, 17.724], [0.217, 6.289, 17.746], [-1.112, 1.622, 17.737], [-10.436, 8.945, 17.74], [-7.804, 8.291, 17.729], [0.884, 3.61, 17.75], [-8.457, 10.947, 17.726], [-5.791, 10.292, 17.699], [-7.132, 5.612, 17.723], [-5.107, 7.625, 17.738], [-3.335, 3.838, 19.828], [-0.67, 3.161, 19.859], [-1.332, 5.842, 19.857], [1.343, 5.168, 19.854], [0.007, 0.495, 19.842], [-9.33, 7.824, 19.859], [-6.669, 7.169, 19.828], [2.004, 2.49, 19.857], [-7.337, 9.835, 19.854], [-4.672, 9.173, 19.844], [-6.016, 4.506, 19.849], [-4.004, 6.507, 19.851], [-4.463, 4.969, 21.948], [-1.797, 4.3, 21.942], [-2.461, 6.966, 21.932], [0.215, 6.303, 21.947], [-1.114, 1.62, 21.943], [-10.457, 8.954, 21.95], [-7.793, 8.295, 21.959], [0.878, 3.616, 21.948], [-8.461, 10.963, 21.962], [-5.795, 10.291, 21.94], [-7.134, 5.634, 21.965], [-5.13, 7.63, 21.949], [-3.343, 3.862, 24.043], [-0.668, 3.167, 24.054], [-1.328, 5.847, 24.065], [1.344, 5.162, 24.051], [0.015, 0.506, 24.062], [-9.331, 7.83, 24.1], [-6.676, 7.189, 24.071], [1.995, 2.48, 24.072], [-7.339, 9.829, 24.08], [-4.677, 9.172, 24.088], [-6.001, 4.51, 24.079], [-4.013, 6.506, 24.072]]}}], "notes_on_the_results": {"notes": ["in cells 1, 2 and 3 the two interfaces together are rich in the semiconductor's anions, as the search could choose among a face's endings and add atoms; a real contact with fewer to draw on could have another barrier", "the chemical potentials given are in the middle of the range that the two crystals allow; the search could add or remove atoms at those, as if from a reservoir, and the interface energy includes what that gained; had the two crystals been their only source, with pure elements left over, the same cells would give about 2.0 J/m², or less if those elements reacted in turn"]}, "run_times": ["structure search with the learned potential PET-MAD, 5 runs (97 to 205 atoms): 421 to 775 s each on 16 vCPUs (AMD EPYC, Intel Xeon).", "r²SCAN relaxation in our DFT code (205 atoms): 422 s on 60 vCPUs (AMD EPYC).", "r²SCAN single point in our DFT code (205 atoms): 315 s on 60 vCPUs (AMD EPYC).", "r²SCAN relaxation in our DFT code, 2 runs (97 to 180 atoms): 267 to 492 s each on 16 vCPUs (Intel Xeon).", "r²SCAN single point in our DFT code (97 atoms): 146 s on 16 vCPUs (AMD EPYC).", "r²SCAN single point in our DFT code (180 atoms): 159 s on 60 vCPUs (AMD EPYC)."]}